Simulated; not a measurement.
{"formula": "SrMoO3", "space_group": "P-1", "property": "effective masses", "method": {"name": "r²SCAN+U without spin–orbit coupling or phonons, as the bare bands' conductivity masses, averaged over each edge's carriers at 300 K", "program": "The DFT code and BoltzTraP2 26.3.1", "known_error": "We have no test on magnets, whose masses depend strongly on the functional and the U."}, "notes": ["A carrier's mass is the harmonic mean over directions.", "The distance to the next band is the least at one k-point, among the states within 0.1 eV of the edge.", "The moments are held in their order, which a real crystal may have lost at 300 K. Another order, even of nearly the same energy, can halve or double a heavy mass.", "Values are capped at 50 mₑ. A heavier mass is only rough, and the interpolation's noise can make it far too light.", "These masses can depend strongly on the U, and with the same U two codes differed by a quarter in one of our tests. Real carriers in such a crystal may hop as small polarons, which are left out.", "The remaining notes are on the crystal's structure and ground state.", "The gap in r²SCAN+U may be too narrow, but a U on Mo or W can also open a gap in a crystal that is really a metal.", "r²SCAN+U can choose the wrong magnetic order, or give one to a crystal that really has none.", "With a U, an order of the d orbitals can distort a crystal far more than it really does."], "values": {"electron_mass_mₑ": 1.5, "electron_masses_by_direction_mₑ": {"at 45° from c": 0.58, "at 2° from the normal to the ac plane": 5.1, "at 44° from a": 21}, "electron_density_of_states_mass_mₑ": 4.2, "effective_density_of_conduction_states_at_300_K_per_cm3": 2.2e+20, "distance_to_the_next_conduction_band_of_its_spin_eV": 0.0, "hole_mass_mₑ": 2.3, "hole_masses_by_direction_mₑ": {"at 42° from the normal to the ab plane": 1.5, "at 21° from the normal to the ac plane": 1.6, "at 45° from b": "over 50"}, "hole_density_of_states_mass_mₑ": 4.8, "effective_density_of_valence_states_at_300_K_per_cm3": 2.6e+20, "distance_to_the_next_valence_band_of_its_spin_eV": 0.01}, "structure": {"cell": {"a": 5.613, "b": 5.619, "c": 5.651, "alpha": 119.44, "beta": 91.23, "gamma": 118.53}, "sites": [["Sr", "2i", 0.2481, 0.4991, 0.7471], ["Mo", "1a", 0, 0, 0], ["Mo", "1f", 0.5, 0, 0.5], ["O", "2i", 0.2064, 0.9775, 0.271], ["O", "2i", 0.2263, 0.4911, 0.2843], ["O", "2i", 0.3131, 0.0542, 0.8034]], "relaxed_in": "r²SCAN+U (U = 2.7 eV on Mo)", "starting_structure": "a calculated one from the Alexandria database"}, "ground_state": {"method": "r²SCAN+U", "program": "dft", "energy_above_hull_meV_per_atom": 0, "magnetic_order": "antiferromagnetic"}, "notes_on_the_results": {"notes": ["Holes: 1.47 mₑ at 42° from the normal to the ab plane, 1.60 at 21° from the normal to the ac plane and 230 at 45° from b, with a harmonic mean of 2.29. Their density-of-states mass, with all bands and valleys, is 4.79 mₑ. At the edge's own wavevector, the next band of its spin lies 0.02 eV lower. Among the states within 0.1 eV of the edge, that vertical distance falls to about 0.01 eV.", "The magnetic cell is twice as large as the crystal's primitive cell. That folds the bands, so the next band can be the same one, brought from another wavevector.", "The remaining notes are on the crystal's structure and ground state.", "The crystal's relaxation began in space group C2/m with 10 atoms in the primitive cell, and didn't keep that symmetry."]}, "run_times": {"this_property": ["r²SCAN+U single point with band energies, 5 runs (20 atoms, 150 k-points, spin-polarised): from 28 s (bands at 101 k-points) to 61 s (bands at 320 k-points) on 16 vCPUs, summing to 3.2 min.", "BoltzTraP2, band interpolation and Boltzmann transport (20 atoms, 10 bands, 630 irreducible k-points): 12 s on 4 vCPUs (AMD EPYC).", "Together these used 52 vCPU-minutes."]}}